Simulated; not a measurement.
{"formula": "Sr2Pd4AlSn3", "space_group": "P-4m2", "property": "electric field gradients and quadrupole couplings", "method": {"name": "r²SCAN", "program": "our DFT code", "known_error": "In our tests on 74 crystals, 83 quadrupole couplings of various elements lay typically 10% from the measured ones, and within 25% four times in five, though small ones can be far off."}, "notes": ["The gradients are for atoms at rest. Vzz is the tensor's principal value of largest size. A coupling is the size of eQVzz/h, for the isotope's tabulated quadrupole moment Q (Stone, IAEA, INDC(NDS)-0833, 2021). A site's number counts its element's sites in the structure's order.", "Spin–orbit coupling is left out, which can move the gradients at and beside Sn. In our tests it moved some heavy elements' by next to nothing, and Bi's in Bi₂Se₃ by over half."], "caution": "Some of these results are doubtful; see the notes after them.", "structure": {"cell": {"a": 4.556, "c": 10.821}, "sites": [["Sr", "2g", 0, 0.5, 0.2487], ["Pd", "1a", 0, 0, 0], ["Pd", "1b", 0.5, 0.5, 0], ["Pd", "2g", 0, 0.5, 0.6241], ["Al", "1c", 0.5, 0.5, 0.5], ["Sn", "1d", 0, 0, 0.5], ["Sn", "2g", 0, 0.5, 0.8725]], "relaxed_in": "r²SCAN", "starting_structure": "a calculated one from the Alexandria database"}, "values": {"sites": {"Sr": {"Vzz_1e21_V_per_m2": 0.97, "asymmetry": 0.49, "isotope": "87Sr", "quadrupole_coupling_size_MHz": 7.16, "highest_NQR_line_MHz": 1.17}, "Pd1": {"Vzz_1e21_V_per_m2": 2.72, "asymmetry": 0.0, "isotope": "105Pd", "quadrupole_coupling_size_MHz": 43.5, "highest_NQR_line_MHz": 13.0}, "Pd2": {"Vzz_1e21_V_per_m2": 2.97, "asymmetry": 0.0, "isotope": "105Pd", "quadrupole_coupling_size_MHz": 47.4, "highest_NQR_line_MHz": 14.2}, "Pd3": {"Vzz_1e21_V_per_m2": 3.81, "asymmetry": 0.57, "isotope": "105Pd", "quadrupole_coupling_size_MHz": 60.7, "highest_NQR_line_MHz": 17.3}, "Al": {"Vzz_1e21_V_per_m2": -0.56, "asymmetry": 0.0, "Vzz_axis": "along c", "isotope": "27Al", "quadrupole_coupling_size_MHz": 1.97, "highest_NQR_line_MHz": 0.591}, "Sn1": {"Vzz_1e21_V_per_m2": -7.44, "asymmetry": 0.0}, "Sn2": {"Vzz_1e21_V_per_m2": 0.78, "asymmetry": 0.79}}}, "ground_state": {"method": "r²SCAN", "program": "our DFT code", "energy_above_hull_meV_per_atom": 55, "magnetic_order": "none"}, "notes_on_the_results": {"notes": ["By Löwdin's projections, Al's p orbital along the axis of Vzz holds 0.77 electrons, and the two across it 0.67 each on average. These counts move charge from anions to cations, so they compare only between sites with like neighbours, and to about 0.03 electron. In our tests an imbalance of under 0.2 electron followed the gradient poorly.", "The gradient at Pd1, Pd2 and Pd3 is what is left of large parts that cancel. In our repeats of gradients over 0.3 × 10²¹ V/m² that passed our other checks, our DFT code's and VASP's sizes differed by over a quarter at 3 of 36 sites of Pd and 12 of 55 of Pt.", "At Sr, Pd1, Pd2, Pd3, Sn1 and Sn2, a coarser mesh of k-points may change the gradient by up to a quarter, or by 0.04 × 10²¹ V/m² where it is small."]}, "run_times": {"this_property": ["Our DFT code, r²SCAN single point with electric field gradients (10 atoms, 1,690 k-points): 21 s on 16 vCPUs (AMD EPYC).", "Our DFT code, r²SCAN single point with electric field gradients (10 atoms, 784 k-points): 71 s on 4 vCPUs (Intel Xeon).", "Our DFT code, r²SCAN single point (10 atoms, 384 k-points): 58 s on 4 vCPUs (Intel Xeon).", "Together these used 14 vCPU-minutes."]}}